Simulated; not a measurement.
{"formula": "PbAs2O6", "space_group": "P-31m", "property": "point defect", "of": {"defect": "Pb vacancy"}, "method": {"name": "HSE06 supercell at one k-point, with the atoms held where r²SCAN left them after a search in PBEsol, and corrected for its size", "program": "VASP 6.6.1, with our DFT code for the band gap and the permittivities, and pydefect 0.10.1 for the correction"}, "notes": ["Charges from +2 to −2 were calculated, in a supercell of 72 atoms whose images lie 9.8 Å apart. There, at one mean-value k-point, away from Γ, VASP relaxed 22 defect structures with PBEsol, and then, with r²SCAN, the best at each charge that the defect held. A relaxation stops, often at its first step in the second functional, once it is predicted to gain under 4 meV more in the first or 8 meV in the second, and that gain is counted. One that runs out of steps may have up to 50 meV left. The size correction (after Kumagai and Oba) uses a static permittivity of 15 to 26 by axis.", "At a charge of 0 or above, the vacancy's holes can bond the anions around it in many ways. So further starting structures brought those anions together, or moved one towards the empty site. The most promising new structures, if any, were also relaxed in r²SCAN, and count where it finds them clearly lower. A still lower one isn't ruled out.", "Each charge's spin was chosen at a k-point that splits degenerate levels, and in PBEsol unless another came close there, so a higher one may be the true one. Only the nearest neighbours are listed, so longer bonds may be left out.", "In such a compound of Pb, HSE06's gap may be too wide as well as too narrow, and the levels' depths err with it.", "The remaining notes are on the crystal's structure and ground state.", "The gap in r²SCAN is typically 20 to 30% too narrow, by our tests.", "With spin–orbit coupling a gap in r²SCAN is usually too narrow, so it needn't be nearer the real one than the gap without."], "caution": "Some of these results are doubtful; see the notes after them.", "structure": {"cell": {"a": 4.889, "c": 5.528}, "sites": [["Pb", "1a", 0, 0, 0], ["As", "2d", "1/3", "2/3", 0.5], ["O", "6k", 0.3841, 0, 0.3127]], "relaxed_in": "r²SCAN", "starting_structure": "a calculated one from the Materials Project"}, "values": {"host_band_gap_eV": 3.86, "stable_charges": null, "transition_levels": [{"charges": "+2/-2", "above_valence_band_eV": null, "below_conduction_band_eV": null}]}, "ground_state": {"method": "r²SCAN", "program": "our DFT code", "energy_above_hull_meV_per_atom": 0, "magnetic_order": "none"}, "notes_on_the_results": {"notes": ["VASP then ran HSE06 on five of the defect's structures and on the perfect cell, with the atoms held. Those are the states that were stable in r²SCAN or might become so, and the hybrid hasn't tested any other charge. The valence-band top is the perfect cell's highest level, moved by r²SCAN's step from its k-point to the true top, and the gap of 3.9 eV is HSE06's by our DFT code. These values leave out spin–orbit coupling, which narrows the ground state's gap by 0.17 eV.", "As the Fermi level rises through the gap, the defect's charge seems to go from +2 to −2. (+2/−2) isn't settled: at a charge of 0, its hole might trap itself in so polar a crystal, and no distortion that would trap it was calculated. The charge of +2 may not be stable at all, since the state at a charge of 0 may lie lower.", "Counting from the valence-band top, the study from r²SCAN's energies, in the same gap, has (+2/−2) unsettled at 0.39 eV. Not all of that study's levels are settled.", "At a charge of −2, its 6 nearest O (at first 2.55 Å away) move by under 0.05 Å on average. At a charge of +2, with two unpaired electrons and 99% of the atoms' spin on two O, one O atom nearby moves 1.6 Å towards the site, and then has 1 O at 1.22 Å, while one other O atom moves 1.5 Å towards the site.", "At a charge of +2, HSE06 leaves a force of 1.5 eV/Å, net of any in the perfect cell, on an atom, so that state might gain up to some tenths of an eV by relaxing.", "These further numbers aren't settled. By HSE06's own states, at +2, +1, 0, −1 and −2, the metastable (0/−1) lies 0.10 eV above the valence-band top, and (+2/−2) lies 0.55 eV above the valence-band top."], "on_the_method": {"known_error": "This sort of defect wasn't checked systematically, but donors' levels deeper than 0.1 eV were 0.3 eV from measured ones on average, and anion vacancies' 0.5 eV."}}, "run_times": {"this_property": ["Our DFT code, r²SCAN single point (9 atoms, 81 k-points): 6 s on 4 vCPUs (Intel Xeon).", "Our DFT code, HSE06 single point with band energies (9 atoms, 4×4×4 k-mesh, bands at 1 k-point): 9 s on 16 vCPUs (Intel Xeon).", "Our DFT code, r²SCAN single point with band energies (9 atoms, 6×6×6 k-mesh, bands at 4 k-points): 6 s on 4 vCPUs (Intel Xeon).", "Our DFT code, r²SCAN DFPT Γ-point phonons, permittivity and Born charges with their ground state (9 atoms, 81 k-points, further k-points of its own for the field's response): 8 s on 16 vCPUs (AMD EPYC).", "pydefect, finite-size charge corrections, 27 runs: 1 to 4 s each on 4 vCPUs, summing to 72 s.", "Its runs, timed or not, include those on the perfect crystal, and the semilocal search for the defect's structures."]}}